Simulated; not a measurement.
{"formula": "C17H15BrF3NO3", "space_group": "P2_1", "property": "Bader charges", "method": {"name": "r²SCAN+rVV10, with Bader's analysis of the density", "program": "our DFT code", "known_error": "In our tests on over 100 crystals, our DFT code's and VASP's mean charges of an element differed by 0.01 e in the median, and by about 0.3 e at most, in perchlorates, where our DFT code's match a calculation with all the electrons."}, "notes": ["Sites are numbered by element in the order of the structure's list, and are given only where an element's atoms differ by 0.05 e or more.", "A Bader charge is not an oxidation state: in a salt it's usually smaller, and in an alloy it also counts how the atoms share the space.", "Our own script averages the atoms' charges, and gives any maximum of the density on a bond between two like atoms of a non-metal or metalloid to those atoms.", "The remaining notes are on the crystal's structure and ground state.", "In a crystal of molecules, the gap in r²SCAN+rVV10 was typically 35 to 45% narrower than by G₀W₀ in our tests."], "structure": {"cell": {"a": 8.863, "b": 9.477, "c": 10.338, "beta": 106.29}, "sites": [["C", "2a", 0.0273, 0, 0.2404], ["C", "2a", 0.0427, 0.6477, 0.7467], ["C", "2a", 0.082, 0.2548, 0.3166], ["C", "2a", 0.1015, 0.3746, 0.2448], ["C", "2a", 0.0998, 0.393, 0.8194], ["C", "2a", 0.1041, 0.2665, 0.7515], ["C", "2a", 0.1491, 0.0172, 0.1611], ["C", "2a", 0.1633, 0.6356, 0.666], ["C", "2a", 0.1779, 0.2366, 0.4479], ["C", "2a", 0.2165, 0.474, 0.3017], ["C", "2a", 0.2173, 0.4193, 0.9392], ["C", "2a", 0.2419, 0.8826, 0.1567], ["C", "2a", 0.2248, 0.1695, 0.7997], ["C", "2a", 0.292, 0.3355, 0.5069], ["C", "2a", 0.311, 0.4522, 0.432], ["C", "2a", 0.3373, 0.3224, -0.0116], ["C", "2a", 0.3426, 0.1978, 0.918], ["H", "2a", 0.0277, 0.391, 0.1429], ["H", "2a", 0.0124, 0.2455, 0.659], ["H", "2a", 0.0919, 0.9639, 0.3412], ["H", "2a", 0.1051, 0.6843, 0.8477], ["H", "2a", 0.1108, 0.6024, 0.5623], ["H", "2a", 0.1483, 0.109, -0.0085], ["H", "2a", 0.1658, 0.1437, 0.5055], ["H", "2a", 0.2148, 0.5162, 0.9942], ["H", "2a", 0.2375, 0.0941, 0.2143], ["H", "2a", 0.2318, 0.5664, 0.2452], ["H", "2a", 0.2608, 0.5671, 0.7161], ["H", "2a", 0.2282, 0.0721, 0.7455], ["H", "2a", 0.3662, 0.3208, 0.6087], ["H", "2a", 0.428, 0.3442, 0.0809], ["H", "2a", 0.4377, 0.1232, 0.9552], ["O", "2a", 0.0734, 0.0616, 0.0293], ["O", "2a", 0.186, 0.8474, 0.5567], ["O", "2a", 0.3251, 0.8221, 0.764], ["N", "2a", 0.2319, 0.779, 0.6607], ["Br", "2a", 0.4726, 0.5839, 0.5089], ["F", "2a", 0.1556, 0.7807, 0.0795], ["F", "2a", 0.3031, 0.8277, 0.2803], ["F", "2a", 0.3627, 0.91, 0.105]], "relaxed_in": "r²SCAN+rVV10", "starting_structure": "a measured one from the Crystallography Open Database"}, "values": {"mean_charges_e": {"C": 0.13, "H": 0.11, "O": -0.71, "N": 0.43, "Br": -0.08, "F": -0.68}, "charges_of_unlike_sites_e": {"C1": 0.04, "C2": 0.05, "C3": -0.03, "C4": -0.04, "C5": -0.03, "C6": -0.05, "C7": 0.6, "C8": 0.24, "C9": -0.05, "C10": 0.0, "C11": -0.05, "C12": 1.83, "C13": -0.06, "C14": 0.0, "C15": -0.13, "C16": -0.04, "C17": -0.07, "H1": 0.1, "H2": 0.06, "H3": 0.06, "H4": 0.06, "H5": 0.08, "H6": 0.59, "H7": 0.06, "H8": 0.06, "H9": 0.06, "H10": 0.09, "H11": 0.1, "H12": 0.08, "H13": 0.09, "H14": 0.08, "H15": 0.06, "O1": -1.15, "O2": -0.5, "O3": -0.49}, "mean_basin_volumes_Å3": {"C": 9.5, "H": 6.1, "O": 17.2, "N": 6.6, "Br": 36.4, "F": 15.4}}, "ground_state": {"method": "r²SCAN+rVV10", "program": "our DFT code", "energy_above_hull_meV_per_atom": 338, "magnetic_order": "none"}, "notes_on_the_results": {"notes": ["The basins leave out 5% of the cell, where the density is under 0.001 electrons per bohr³."]}, "run_times": {"this_property": ["Our DFT code, r²SCAN+rVV10 single point with Bader charges (80 atoms, 48 k-points): 99 s on 16 vCPUs (Intel Xeon)."]}}